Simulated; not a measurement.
{"formula": "TiIrZnAl", "space_group": "F-43m", "property": "infrared spectrum", "method": {"name": "r²SCAN, from the harmonic vibrations at Γ and the Born charges", "program": "dft", "known_error": "In our tests of r²SCAN on 200 measured infrared and Raman lines of 41 crystals, half of the frequencies were within 1.6% and nine in ten within 7%, soft ones worst, but no intensity was compared with a measurement."}, "notes": ["By symmetry, the optical modes are 3T2, seen in both Raman and infrared spectra.", "The lines are at their harmonic, transverse frequencies. Stability away from Γ wasn't calculated. Intensities are areas, averaged over directions and for a mole of the formula as it's written. A relative one has the largest as 100. Only the main shares of the kinetic energy are given.", "The values leave out spin–orbit coupling.", "The remaining notes are on the crystal's structure and ground state.", "In an intermetallic compound, boride, carbide or silicide of a transition metal, the gap in r²SCAN can be too wide as well as too narrow."], "values": {"infrared_active_lines": 3, "strongest_line_cm-1": 123, "its_intensity_km_per_mol": 1324, "total_intensity_km_per_mol": 1697, "highest_polar_longitudinal_frequency_cm-1": 303, "lines": [{"frequency_cm-1": 123, "symmetry": "T2", "relative_intensity": 100, "raman_active": true, "kinetic_energy": "Zn 60%, Ir 35%"}, {"frequency_cm-1": 265, "symmetry": "T2", "relative_intensity": 14, "raman_active": true, "kinetic_energy": "Ti 75%, Zn 17%"}, {"frequency_cm-1": 297, "symmetry": "T2", "relative_intensity": 14, "raman_active": true, "kinetic_energy": "Al 88%"}]}, "structure": {"cell": {"a": 6.117}, "sites": [["Ti", "4a", 0, 0, 0], ["Ir", "4c", 0.25, 0.25, 0.25], ["Zn", "4d", 0.75, 0.75, 0.75], ["Al", "4b", 0.5, 0.5, 0.5]], "relaxed_in": "r²SCAN", "starting_structure": "a calculated one from the Alexandria database"}, "ground_state": {"method": "r²SCAN", "program": "dft", "energy_above_hull_meV_per_atom": 0, "magnetic_order": "none"}, "notes_on_the_results": {"notes": ["The Born charges, as means over directions and each element's atoms, are 1.89 for Ti, −6.77 for Ir, 3.03 for Zn and 1.85 for Al. A flat surface's strongest phonon polariton, at which the permittivity is −1, lies at 171 cm⁻¹."]}, "run_times": {"this_property": ["r²SCAN DFPT Γ-point phonons, permittivity and Born charges with their ground state (4 atoms, 7×7×7 k-mesh, further k-points of its own for the field's response): 21 s on 4 vCPUs (AMD EPYC)."]}}